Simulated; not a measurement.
{"formula": "CdIn2O4", "space_group": "Fd-3m", "property": "relaxed structure and ground state", "method": {"name": "LDA", "program": "dft", "in_general": "The crystal is relaxed with density functional theory in a plane-wave PAW code, using LDA, the local density approximation, with spin. DFT starts from a learned potential's guess (PET-MAD or PET-OMat) where that lies near the starting structure, and from the starting structure too where the guess goes far. A few collinear magnetic orders are tried wherever a moment survives, and the relaxation keeps the starting symmetry unless such an order lowers it. All this is at 0 K, for perfectly ordered crystals, without zero-point energy, spin–orbit coupling, a Hubbard U or long-range dispersion forces.", "caveats": ["Its PAW files were made for PBE, and in tests two programs' LDA formation energies typically differed by 0.01 eV per atom, and by 0.02 in oxides.", "It is calculated as a normal spinel, with all the Cd on the tetrahedral sites. Real samples can be partly inverted."]}, "values": {"volume_Å3_per_atom": 13.42, "density_g_per_cm3": 7.18, "formation_energy_eV_per_atom": -1.714, "band_gap_eV": 1.07, "least_direct_gap_eV": 1.12, "magnetic_order": "none"}, "structure": {"origin_choice": 2, "cell": {"a": 9.092}, "sites": [["Cd", "8a", 0.125, 0.125, 0.125], ["In", "16d", 0.5, 0.5, 0.5], ["O", "32e", 0.2626, 0.2626, 0.2626]], "relaxed_in": "LDA", "starting_structure": "a measured one from the Crystallography Open Database", "before_relaxation": {"space_group": "Fd-3m", "origin_choice": 2, "cell": {"a": 9.166}, "sites": [["Cd", "8a", 0.125, 0.125, 0.125], ["In", "16d", 0.5, 0.5, 0.5], ["O", "32e", 0.26, 0.26, 0.26]]}}, "measured": ["Measured at an unlisted temperature: a = 9.166 Å (Zeitschrift für Kristallographie 140, 410, 1974; COD 8104161). The relaxed volume is 2.4% smaller. In the measured cell, the relaxed fractional coordinates put every atom within 0.05 Å of its measured place."], "notes_on_the_results": {"notes": ["Relaxed CdIn₂O₄: space group Fd-3m, 14 atoms in the primitive cell, 13.42 Å³ per atom, 7.18 g/cm³", "Neighbours: Cd has 4 O at 2.17 Å [CdO₄ tetrahedron]. In has 6 O at 2.16 Å [InO₆ octahedron, angles 84 to 96°]. O has 3 In at 2.16 Å and 1 Cd at 2.17 Å. The shortest In–In distance is 3.21 Å, Cd–In 3.77 Å and Cd–Cd 3.94 Å.", "Formation energy: −1.714 eV per atom, from hcp Cd (space group P6_3/mmc), tetragonal In (space group I4/mmm) and O₂ molecules.", "Magnetism: no moments survive from a start with parallel spins.", "Band gap (LDA): 1.07 eV, indirect, from L to Γ. The least direct gap is 1.12 eV, at Γ."]}, "run_times": {"this_calculation": ["LDA single point, 2 runs (14 atoms): 8 s (4×4×4 k-mesh, spin-polarised) and 9 s (6×6×6 k-mesh) on 4 vCPUs (Intel Xeon).", "LDA relaxation (14 atoms, 4×4×4 k-mesh, 5 steps): 9 s on 4 vCPUs (Intel Xeon).", "LDA single point with band energies, 2 runs (14 atoms, 4×4×4 k-mesh): 6 s (bands at 12 k-points) and 10 s (bands at 32 k-points) on 4 vCPUs.", "Together these used 2.8 vCPU-minutes."]}}